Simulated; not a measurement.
{"formula": "RbNp2F8", "space_group": "C2/m", "property": "band gap", "method": {"name": "HSE06, without phonons or spin–orbit coupling", "program": "dft", "known_error": "We have no test on such magnets, and in our tests on four magnetic dioxides of actinides HSE06 missed the measured gap by 0.3 eV on average."}, "notes": ["The least direct gap is taken within one spin.", "HSE06 with spin–orbit coupling isn't set up here for magnets.", "Spin–orbit coupling, which is left out, splits a partly filled f shell, and may change this gap markedly.", "Coordinates of k are in the reciprocal axes of the conventional cell.", "The remaining notes are on the crystal's structure and ground state.", "A partly filled 5f shell has several states in r²SCAN, and a calculation can end in one that is up to 0.1 eV per atom above the lowest, with another gap and another ranking of the magnetic orders.", "The ground state's moments on neptunium are the spins alone, without the orbital moments that spin–orbit coupling brings. The real moments on neptunium, and their order, may be quite different, or they may vanish.", "r²SCAN can give a metal moments that are too large, or that the real one lacks, and can choose the wrong order."], "caution": "The crystal's structure or ground state is in some doubt; see the notes after the results.", "values": {"band_gap_eV": 0.31, "gap_type": "indirect", "valence_top_at": "zone-boundary point k = (0.5, 0.5, −0.5)", "conduction_bottom_at": "zone-boundary point k = (0, 1, 0)", "least_direct_gap_eV": 0.36, "least_direct_gap_at": "zone-boundary point k = (0, 1, 0)", "band_gap_with_spin_orbit_eV": null}, "structure": {"cell": {"a": 7.183, "b": 11.009, "c": 4.452, "beta": 99.36}, "sites": [["Rb", "2a", 0, 0, 0], ["Np", "4h", 0, 0.3237, 0.5], ["F", "4g", 0, 0.2636, 0], ["F", "4i", 0.3991, 0, 0.2339], ["F", "8j", 0.1908, 0.1461, 0.5701]], "relaxed_in": "r²SCAN", "starting_structure": "a calculated one from the Alexandria database"}, "ground_state": {"method": "r²SCAN", "program": "dft", "energy_above_hull_meV_per_atom": 0, "band_gap_eV": 0.0, "band_gap_with_spin_orbit_eV": 0.0, "magnetic_order": "ferromagnetic", "kind_of_order_is_decided_in_this_method": false}, "notes_on_the_results": {"notes": ["Both edges belong to the majority spin.", "The remaining notes are on the crystal's structure and ground state.", "The magnetic order is undecided, since the lowest states are too close to rank with confidence.", "A distortion to a lower symmetry strains the crystal by up to 0.8% and shifts atoms by up to 0.06 Å, which is averaged out in the structure that is given.", "The ground state's Fermi level lies less than 0.1 eV above a gap of about 0.5 eV, with 1 electron between them for every 11 atoms, and about 0.1 eV below a gap of about 1.1 eV, with 1 hole between them for every 11 atoms. r²SCAN puts the filled 5f levels of neptunium too high and the empty ones too low, which can close a gap, and then makes its magnetic order unreliable. Such salts are usually insulators, so the real crystal may well have a gap."]}, "run_times": {"this_property": ["HSE06 single point with band energies, 3 runs (11 atoms, 96 k-points, spin-polarised): from 7.0 min (bands at 3 k-points) to 16 min (bands at 7 k-points) on 16 vCPUs, summing to 30 min.", "PBEsol+U single point, 2 runs (11 atoms, 18 k-points, spin-polarised): 10 to 29 s each on 4 vCPUs (Intel Xeon).", "PBEsol+U search for the lowest filling of the orbitals (11 atoms, 18 k-points, spin-polarised, light settings): 50 s on 4 vCPUs (Intel Xeon).", "Together these used 8.2 vCPU-hours."]}}